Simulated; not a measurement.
{"formula": "HgTaS2", "space_group": "R-3m", "property": "relaxed structure and formation energy", "method": {"name": "r²SCAN+rVV10", "program": "our DFT code", "known_error": "On layered crystals in our tests, it missed measured formation enthalpies by 0.08 eV per atom and volumes by 1.9% on average. Its competing phases and elements may have used one too. Put on one zero, their energies agreed within 0.13 meV per atom in nine of ten, but about one magnetic run in fifty ended in another state."}, "notes": ["A learned potential took the relaxation's first steps, and DFT finished it. No distortion of lower symmetry was looked for, except any that an order of spins or orbitals brings, so the crystal may be unstable against one.", "The values with spin–orbit coupling rest on a further run, with no atom moved. All the others leave it out. In our tests on six compounds, our DFT code and VASP differed by 0.01 eV per atom on average in the coupling's effect on the formation energy.", "The hull is built from a list of measured and predicted phases of these elements, in the same method. Most of those were relaxed by a learned potential and then loosely by DFT, which in a few left the potential's cell as it was.", "In our tests the cohesive energies of 22 transition metals missed by 0.4 eV per atom on average, and a compound carries its elements' errors in proportion.", "The states at the Fermi level are averaged over about 0.1 eV."], "structure": {"cell": {"a": 3.344, "c": 26.531}, "sites": [["Hg", "3a", 0, 0, 0], ["Ta", "3b", 0, 0, 0.5], ["S", "6c", 0, 0, 0.2245]], "relaxed_in": "r²SCAN+rVV10", "before_relaxation": {"source": "a calculated one from the Materials Project", "space_group": "R-3m", "cell": {"a": 3.379, "c": 29.098}, "sites": [["Hg", "3a", 0, 0, 0], ["Ta", "3b", 0, 0, 0.5], ["S", "6c", 0, 0, 0.2194]]}}, "values": {"formation_energy_eV_per_atom": -0.87, "energy_above_hull_meV_per_atom": 54, "cohesive_energy_eV_per_atom": 4.68, "band_gap_eV": 0.0, "states_at_fermi_level_per_eV_per_atom": 0.41, "unenhanced_sommerfeld_coefficient_mJ_per_K2_per_mol_of_atoms": 0.95, "density_g_per_cm3": 8.64, "volume_Å3_per_atom": 21.41, "magnetic_order": "none", "formation_energy_with_spin_orbit_eV_per_atom": -0.851, "band_gap_with_spin_orbit_eV": 0.0, "states_at_fermi_level_with_spin_orbit_per_eV_per_atom": 0.42, "dimensions_of_bonding": 2, "is_polar": false, "nearest_neighbours_Å": {"Ta–S": 2.47, "Hg–Hg": 3.34}, "neighbours": {"Hg": "6 Hg at 3.34 Å", "Ta": "6 S at 2.47 Å and 6 Ta at 3.34 Å [TaS₆ octahedron, angles 85 to 95°]", "S": "3 Ta at 2.47 Å"}, "lowest_mixture_of_other_formulas": [{"formula": "TaS2", "space_group": "P6_3/mmc", "share_of_atoms": 0.75, "formation_energy_eV_per_atom": -1.209, "structure_is_from": "the Materials Project"}, {"formula": "Hg", "share_of_atoms": 0.25}], "energy_above_that_mixture_meV_per_atom": 36}, "notes_on_the_results": {"notes": ["The strongest bonds, judged by their lengths, form layers, and the shortest contact between those is Hg–S at 3.47 Å.", "The formation energy is relative to solid Hg, bcc Ta and orthorhombic S₈.", "The crystal lies 54 meV per atom above another structure of this formula, one from Alexandria in space group C2. That structure has a formation energy of −0.924 eV per atom and 21.5 Å³ per atom, and is listed with 8 atoms in its primitive cell. On its own mesh of k-points, that structure's gap is zero in r²SCAN+rVV10.", "No lower state came from starting with parallel or opposed spins. The first, coarse run had moments, which died in the relaxation."]}, "run_times": {"relaxation_and_ground_state": ["Our DFT code, r²SCAN+rVV10 single point, 7 runs: from 6 s (4 atoms, 98 k-points, spin-polarised) to 13 s (8 atoms, 256 k-points, spin-polarised, light settings) on 4 vCPUs (AMD EPYC), summing to 69 s.", "Our DFT code, r²SCAN+rVV10 single point, 2 runs (8 atoms, spin-polarised, light settings): 7 s (216 k-points) and 10 s (256 k-points) on 16 vCPUs (AMD EPYC).", "Our DFT code, r²SCAN+rVV10 relaxation, 3 runs (4 atoms): from 8 s (432 k-points, spin-polarised, 6 steps) to 11 s (2,646 k-points, 5 steps) on 16 vCPUs (AMD EPYC), summing to 29 s.", "Our DFT code, r²SCAN+rVV10 single point with band energies (4 atoms, 675 k-points, bands at 276 k-points): 12 s on 4 vCPUs (AMD EPYC).", "Our DFT code, r²SCAN+rVV10 single point with density of states (4 atoms, 2,000 k-points): 10 s on 16 vCPUs (AMD EPYC).", "Our DFT code, r²SCAN+rVV10+SOC single point with density of states (4 atoms, 2,000 k-points): 12 s on 16 vCPUs (AMD EPYC).", "Together these used 24 vCPU-minutes."]}}